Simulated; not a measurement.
{"formula": "Na2Ca2US6", "space_group": "C2/m", "property": "effective masses", "method": {"name": "r²SCAN+rVV10 without spin–orbit coupling or phonons, as the bare bands' conductivity masses, averaged over each edge's carriers at 300 K", "program": "The DFT code and BoltzTraP2 26.3.1"}, "notes": ["A carrier's mass is the harmonic mean over directions.", "The distance to the next band is the least at one k-point, among the states within 0.1 eV of the edge.", "A density-of-states mass gives the effective density of states at 300 K, and can lie under the conductivity mass where a band isn't parabolic.", "Values are capped at 50 mₑ. A heavier mass is only rough, and the interpolation's noise can make it far too light.", "In reality an actinide's 5f bands are much changed by spin–orbit coupling and by correlation, which are left out, so the figures for any edge that is made of them are only a rough guide.", "Coordinates of k are in the reciprocal axes of the conventional cell.", "The remaining notes are on the crystal's structure and ground state.", "The gap in r²SCAN+rVV10 is typically 20 to 30% too narrow, by our tests.", "With spin–orbit coupling a gap in r²SCAN+rVV10 is usually too narrow, so it needn't be nearer the real one than the gap without."], "caution": "Some of these results are doubtful; see the notes after them.", "structure": {"cell": {"a": 6.969, "b": 11.788, "c": 6.889, "beta": 109.86}, "sites": [["Na", "4g", 0, 0.1735, 0], ["Ca", "4h", 0, 0.3353, 0.5], ["U", "2c", 0, 0, 0.5], ["S", "4i", 0.2254, 0, 0.2757], ["S", "8j", 0.2286, 0.1547, 0.7268]], "relaxed_in": "r²SCAN+rVV10", "starting_structure": "a calculated one from the Alexandria database"}, "values": {"electron_mass_mₑ": "over 50", "electron_masses_by_direction_mₑ": {"at 10° from a": "over 50", "along b": "over 50", "at 10° from the normal to the ab plane": "over 50"}, "electron_density_of_states_mass_mₑ": 33, "effective_density_of_conduction_states_at_300_K_per_cm3": 4.7e+21, "conduction_bottom_at": "zone-boundary point k = (0, 1, 0.5)", "distance_to_the_next_conduction_band_eV": 0.28, "hole_mass_mₑ": 2.7, "hole_masses_by_direction_mₑ": {"at 8° from [101]": 1.7, "along b": 2.5, "at 9° from [10−1]": 8.5}, "hole_density_of_states_mass_mₑ": 7.5, "effective_density_of_valence_states_at_300_K_per_cm3": 5.1e+20, "valence_top_at": "zone-boundary point k = (0.5, 0.5, −0.5)", "distance_to_the_next_valence_band_eV": 0.22}, "ground_state": {"method": "r²SCAN+rVV10", "program": "dft", "energy_above_hull_meV_per_atom": 71, "magnetic_order": "none"}, "notes_on_the_results": {"notes": ["The conduction band comes within 0.02 eV of its bottom at the zone-boundary point k = (0.5, 0.5, −0.5) too.", "Electrons, whose edge lies at the zone-boundary point k = (0, 1, 0.5): 210 mₑ at 10° from a, 290 along b and 520 at 10° from the normal to the ab plane, with a harmonic mean of 300. Their band comes within 0.02 eV of that edge at the zone-boundary point k = (0.5, 0.5, −0.5), where the gap counts as direct. Their density-of-states mass, with all bands and valleys, is 32.7 mₑ. At the edge's own wavevector, the next band lies 0.45 eV higher. Among the states within 0.1 eV of the edge, that vertical distance falls to about 0.28 eV.", "The gap of these bands, 1.25 eV, is well under HSE06's with spin–orbit coupling, 2.24, so their edges may be other states than the real ones, or have other shapes."], "on_the_method": {"known_error": "We have no test on bands as narrow as its electrons', whose masses depend strongly on the functional, and whose real carriers often hop as small polarons."}}, "run_times": {"this_property": ["r²SCAN+rVV10 single point with band energies, 5 runs (11 atoms, 32 k-points): from 13 s (bands at 68 k-points) to 20 s (bands at 320 k-points) on 16 vCPUs (Intel Xeon), summing to 83 s.", "r²SCAN+rVV10 single point with band energies (11 atoms, 32 k-points, bands at 1 k-point): 19 s on 4 vCPUs (Intel Xeon).", "BoltzTraP2, band interpolation and Boltzmann transport (11 atoms, 7 bands, 589 irreducible k-points): 7 s on 4 vCPUs (AMD EPYC).", "Together these used 24 vCPU-minutes."]}}